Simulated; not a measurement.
{"formula": "(NH4)2FeF5·H2O", "space_group": "Pbcn", "property": "magnetic ground state among collinear orders", "method": {"name": "r²SCAN+U+rVV10 (U = 2.5 eV on Fe)", "program": "dft", "known_error": "On oxides and halides with a U in our tests, it told rightly whether a magnet has a net moment or is an antiferromagnet in 158 of 184, missed measured ordered moments by 0.3 μB on average, and gave an order to 10 of 11 that really have none. Its competing phases and elements may have used any of our builds. Put on one zero, their energies agreed within 0.13 meV per atom in nine of ten, but about one magnetic run in fifty ended in another state."}, "notes": ["The moments are spins alone, and a site's is that within a sphere whose radius is about 0.4 of its atom's shortest bond.", "A label such as F1 counts that element's sites, in the structure's order.", "In our tests on oxides, the gap in r²SCAN with a U missed measured ones by 0.5 eV on average, and was about as often too wide as too narrow."], "caution": "Some of these results are doubtful; see the notes after them.", "structure": {"cell": {"a": 10.607, "b": 8.04, "c": 7.713}, "sites": [["N", "8d", 0.1997, 0.0405, 0.0549], ["H", "8d", -0.025, 0.3788, 0.1484], ["H", "8d", 0.1156, 0.0006, 0.6067], ["H", "8d", 0.185, 0.1371, 0.9691], ["H", "8d", 0.2446, 0.0543, 0.4904], ["H", "8d", 0.2442, 0.415, 0.6531], ["Fe", "4c", 0, 0.6987, 0.25], ["O", "4c", 0, 0.4472, 0.25], ["F", "4c", 0, 0.9389, 0.25], ["F", "8d", 0.066, 0.2912, 0.5188], ["F", "8d", 0.1728, 0.3101, 0.8387]], "relaxed_in": "r²SCAN+U+rVV10 (U = 2.5 eV on Fe)", "starting_structure": "a measured one from the Crystallography Open Database"}, "values": {"magnetic_order": "antiferromagnetic", "kind_of_order_is_decided_in_this_method": true, "net_moment_μB_per_formula_unit": 0.0, "site_moments_μB": {"Fe": [4.06, -4.06], "F1": [0.09, -0.09], "F2": [0.09, -0.09], "F3": [0.08, -0.08]}, "list_of_orders": [{"order": "the ground state's order (spins opposed in all of the Fe–Fe pairs at 5.01 Å, all at 6.19 Å, all at 6.61 Å and none at 6.65 Å)", "energy_meV_per_magnetic_atom": -2.7}, {"order": "spins opposed in all of the Fe–Fe pairs at 5.01 Å, all at 6.19 Å, half at 6.61 Å and half at 6.65 Å", "energy_meV_per_magnetic_atom": -2.6}, {"order": "spins opposed in all of the Fe–Fe pairs at 5.01 Å, none at 6.19 Å, half at 6.61 Å and half at 6.65 Å", "energy_meV_per_magnetic_atom": -2.6}, {"order": "spins opposed in all of the Fe–Fe pairs at 5.01 Å, all at 6.19 Å, none at 6.61 Å and all at 6.65 Å", "energy_meV_per_magnetic_atom": -2.5}, {"order": "parallel spins", "energy_meV_per_magnetic_atom": 0}]}, "ground_state": {"method": "r²SCAN+U+rVV10", "program": "dft", "energy_above_hull_meV_per_atom": 0}, "notes_on_the_results": {"notes": ["By their coarse meshes of k-points, the list's energies can be several meV off.", "Spins are opposed in all of the Fe–Fe pairs at 5.01 Å and in all at 6.19 Å. The spins form alternating (001) layers, 3.9 Å apart.", "This is the lowest state found from 12 collinear starts. The list's distances and energies, per Fe, are from rougher runs with fewer k-points, on the structure relaxed from parallel spins. With the full k-points, and relaxed only where that promised a gain, this state lies 2.7 meV per Fe below parallel spins. Relaxing this order promised next to no gain, so its structure is the one to which the parallel start relaxed. The list leaves out further states, from −1.4 up."]}}